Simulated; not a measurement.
{"material": "VPt on CdTe(001)", "family": "metallic compounds on III–V and II–VI semiconductors", "design": {"semiconductor": "CdTe", "face": "(001)", "contact": "VPt"}, "name": "VPt on CdTe(001)", "semiconductor": "CdTe", "semiconductor_face": "(001)", "contact": "VPt", "contact_structure": "relaxed from COD 1538690", "contact_space_group": "P4/mmm", "spin": "none, so any magnetic order is left out", "terminating_element": null, "segregated_element": null, "method": "Periodic cells of alternating semiconductor and contact, each with two interfaces and its own orientation of the contact, which takes the strain. The learned potential PET-MAD chose each cell's endings and arrangement. Our DFT code then relaxed all but the semiconductor's middle in r²SCAN (PAW, 480 eV). A barrier joins r²SCAN's Fermi level to the bulk's HSE06 band edges through the electrostatic potential in that middle, with spin–orbit coupling in the valence edge. It and the interface energy are means of the cell's two interfaces. The interface energy is against the bulk semiconductor and the strained contact, whose strain energy is the learned potential's, at the chemical potentials given, which are in the middle of any range that is left free, and against the pure element for any added atoms. That with no reservoir has each cell at the potentials that favour it least, of those that the two crystals allow. A relaxation has settled once its forces are under 0.12 eV/Å and the next step promises under 0.03 eV, or once they are under 0.35 eV/Å and two steps have gained under 0.03 eV.", "check_against_measurements": {"summary": "This method failed its comparison with measurements on such contacts. Against 47 published barriers of cleanly laid contacts on III–V crystals, nearly all pure metals and two on an antimony-covered face, it was 0.30 eV off (root mean square), and 0.19 eV too low on average. The difference between two contacts on one crystal was 0.22 eV off, which is worse than the 0.17 eV of predicting none, though the difference between two semiconductors under one metal did beat that. These compounds, the ordered alloys and interface energies are unchecked. So these values are this method's, and aren't known to be a real contact's.", "properties": {}}, "notes": ["every interface is clean and at 0 K; the search lets the outer 3 to 4 Å of each crystal mix, which for a reactive metal can take up most or all of the contact, as that may be only 11 Å thick", "the search is short and can miss the lowest arrangement, and the barriers have no image lowering or band bending", "the k-mesh is shifted to leave out the zone's centre, so states at a band's very edge aren't sampled; a negative barrier means that the Fermi level lies in the band, and its size is rough", "VASP supplied the band edges' small steps from the k-mesh to the true extrema, and the spin–orbit shift", "the comparison with measurements above has no II–VI crystal; in a separate one, electron barriers on ZnS, ZnTe and CdTe were nearly 0.4 eV too low"], "caution": "Some of these results are doubtful; see the notes after them.", "electron_barrier_eV": 0.74, "hole_barrier_eV": 0.5, "hse06_band_gap_eV": 1.24, "interface_energy_J_per_m2": 1.25, "interface_energy_with_no_reservoir_J_per_m2": 2.06, "values_are": "means over the cells", "cells_without_a_result": 0, "barrier_standard_error_eV": 0.12, "barrier_standard_error_is": "from the difference between a cell's two interfaces", "chemical_potentials_against_the_elements_eV": {"Cd": -0.57, "Te": -0.57, "V": -0.62, "Pt": -0.62}, "cells": [{"contact_face": "(001)", "contact_strains_percent": [-3.4, -3.4], "area_angstrom2": 107.6, "formula": "Cd35Pt62Te40V48", "electron_barrier_eV": 0.66, "hole_barrier_eV": 0.58, "interface_energy_J_per_m2": 1.26, "rough_electron_barriers_at_the_semiconductors_upper_and_lower_faces_from_the_field_in_its_middle_eV": [0.73, 0.59], "k_mesh": [4, 4, 1], "largest_force_eV_per_angstrom": 0.106, "relaxation_settled": true, "thickest_mixed_layer_angstrom": 0.0, "contact_atoms": 110, "contact_atoms_over_3.6_angstrom_from_the_semiconductors": 72, "structure_from_the_learned_potential": {"lattice_angstrom": [[4.639, 9.278, 0.0], [-9.278, 4.639, 0.0], [-0.988, -1.084, 38.134]], "species": ["V", "V", "V", "V", "V", "V", "V", "V", "V", "V", "V", "V", "V", "V", "V", "V", "Pt", "Pt", "Pt", "Pt", "Pt", "Pt", "Pt", "Pt", "Pt", "Pt", "Pt", "Pt", "Pt", "Pt", "Te", "Te", "Te", "Te", "Cd", "Te", "Cd", "Cd", "Cd", "Cd", "Te", "Te", "Te", "Te", "Te", "Cd", "Cd", "Cd", "Cd", "Cd", "Te", "Te", "Te", "Te", "Te", "Cd", "Cd", "Cd", "Cd", "Cd", "Te", "Te", "Te", "Te", "Te", "Cd", "Cd", "Cd", "Cd", "Cd", "Te", "Te", "Te", "Te", "Te", "Cd", "Cd", "Cd", "Cd", "Cd", "Te", "Te", "Te", "Te", "Te", "Cd", "Cd", "Cd", "Cd", "Cd", "Te", "Te", "Te", "Te", "Te", "Cd", "Cd", "Cd", "Cd", "Te", "Cd", "Te", "Te", "Te", "Te", "Pt", "Pt", "Pt", "Pt", "Pt", "Pt", "Pt", "Pt", "Pt", "Pt", "Pt", "Pt", "Pt", "Pt", "Pt", "Pt", "V", "V", "V", "V", "V", "V", "V", "V", "V", "V", "V", "V", "V", "V", "V", "V", "Pt", "Pt", "Pt", "Pt", "Pt", "Pt", "Pt", "Pt", "Pt", "Pt", "Pt", "Pt", "Pt", "Pt", "Pt", "Pt", "V", "V", "V", "V", "V", "V", "V", "V", "V", "V", "V", "V", "V", "V", "V", "V", "Pt", "Pt", "Pt", "Pt", "Pt", "Pt", "Pt", "Pt", "Pt", "Pt", "Pt", "Pt", "Pt", "Pt", "Pt", "Pt"], "cartesian_positions_angstrom": [[-2.387, 7.018, -15.065], [-2.332, 12.835, -15.059], [4.602, 9.36, -15.034], [-5.858, 5.883, -15.04], [1.125, 2.389, -15.028], [-3.519, 4.674, -15.025], [-0.041, 5.874, -15.01], [-3.52, 10.495, -15.026], [-1.202, 3.544, -15.018], [-4.709, 8.178, -15.029], [3.433, 7.023, -15.006], [2.276, 4.701, -14.996], [-1.19, 9.341, -15.0], [-0.035, 11.66, -14.992], [2.264, 10.517, -14.987], [1.119, 8.173, -14.975], [-2.956, 8.743, -13.172], [-4.024, 12.345, -13.152], [-3.99, 6.38, -13.123], [-5.341, 4.174, -13.127], [-0.527, 1.778, -13.102], [-5.232, 9.951, -13.106], [-6.442, 7.526, -13.102], [0.426, 4.18, -13.084], [-0.706, 7.474, -13.088], [2.886, 8.761, -13.077], [0.553, 9.916, -13.039], [-1.782, 11.079, -13.056], [1.696, 6.458, -13.005], [-2.907, 3.067, -13.018], [-7.533, 5.255, -12.148], [-1.795, 5.282, -11.984], [-6.933, 9.186, -10.966], [-2.152, 1.172, -10.95], [-5.41, 12.004, -10.825], [-2.021, 9.528, -10.841], [0.63, 8.028, -10.732], [-4.814, 3.088, -10.714], [-0.034, 4.48, -9.17], [-4.405, 9.08, -9.166], [-0.002, 7.038, -8.171], [-4.653, 11.676, -8.153], [-4.633, 6.511, -8.314], [0.054, 1.958, -8.191], [0.056, 11.352, -8.171], [2.306, 6.961, -6.507], [-2.243, 2.346, -6.592], [-2.499, 6.965, -6.552], [-2.172, 11.647, -6.559], [-6.878, 6.957, -6.61], [2.32, 9.278, -4.92], [-2.32, 4.639, -4.92], [-2.32, 9.278, -4.92], [-6.959, 4.639, -4.92], [-6.959, 9.278, -4.92], [-4.639, 9.278, -3.28], [0.0, 0.0, -3.28], [0.0, 4.639, -3.28], [0.0, 9.278, -3.28], [-4.639, 4.639, -3.28], [-4.639, 11.598, -1.64], [0.0, 2.32, -1.64], [0.0, 6.959, -1.64], [0.0, 11.598, -1.64], [-4.639, 6.959, -1.64], [-2.32, 6.959, 0.0], [-2.32, 11.598, 0.0], [-6.959, 6.959, 0.0], [2.32, 6.959, 0.0], [-2.32, 2.32, 0.0], [-2.32, 9.278, 1.64], [-6.959, 4.639, 1.64], [-6.959, 9.278, 1.64], [2.32, 9.278, 1.64], [-2.32, 4.639, 1.64], [0.0, 4.639, 3.28], [0.0, 9.278, 3.28], [-4.639, 4.639, 3.28], [-4.639, 9.278, 3.28], [0.0, 0.0, 3.28], [0.0, 6.959, 4.92], [0.0, 11.598, 4.92], [-4.639, 6.959, 4.92], [-4.639, 11.598, 4.92], [0.0, 2.32, 4.92], [-6.935, 6.856, 6.527], [2.285, 6.911, 6.533], [-2.341, 2.395, 6.545], [-2.319, 6.969, 6.612], [-2.325, 11.526, 6.607], [-6.538, 4.609, 8.138], [-2.613, 4.639, 8.19], [-1.902, 9.221, 8.228], [2.163, 9.276, 8.216], [-6.806, 9.323, 8.267], [-4.476, 13.766, 8.909], [-0.126, 4.253, 9.235], [-2.745, 8.62, 10.791], [2.783, 5.757, 10.919], [-0.16, 6.768, 11.002], [1.381, 9.539, 10.947], [-0.066, 1.904, 11.019], [-3.566, 11.714, 11.099], [-5.51, 7.191, 11.125], [-4.346, 3.509, 11.166], [-7.443, 6.519, 13.108], [-5.088, 5.372, 13.125], [-1.6, 12.314, 13.122], [-1.581, 0.744, 13.189], [-3.924, 13.464, 13.219], [0.727, 11.143, 13.206], [0.725, 5.368, 13.214], [1.887, 7.695, 13.189], [-2.764, 4.208, 13.222], [-3.904, 7.687, 13.22], [-0.456, 8.846, 13.205], [-6.247, 8.829, 13.215], [-1.617, 6.508, 13.243], [-5.099, 11.151, 13.232], [-2.767, 10.0, 13.256], [-0.463, 3.092, 13.33], [-6.816, 4.792, 15.084], [3.595, 8.268, 15.102], [-1.013, 10.587, 15.105], [-4.529, 3.628, 15.113], [-5.686, 7.067, 15.122], [0.136, 7.11, 15.119], [-3.372, 5.937, 15.128], [1.308, 3.62, 15.135], [1.308, 9.408, 15.122], [-4.522, 9.414, 15.129], [0.157, 1.303, 15.142], [-2.202, 2.464, 15.136], [-2.186, 8.258, 15.147], [2.443, 5.93, 15.145], [-3.344, 11.766, 15.146], [-1.03, 4.81, 15.176], [-0.448, 3.044, 17.136], [-7.406, 6.521, 17.134], [-5.089, 5.36, 17.129], [-2.769, 4.203, 17.13], [-1.606, 0.724, 17.122], [-8.565, 4.203, 17.122], [-6.246, 3.042, 17.12], [-3.927, 1.883, 17.12], [1.873, 7.683, 17.123], [-5.086, 11.162, 17.123], [-2.766, 10.001, 17.117], [-0.446, 8.843, 17.124], [0.712, 5.365, 17.143], [-6.246, 8.841, 17.131], [-3.929, 7.681, 17.128], [-1.608, 6.525, 17.141], [0.122, 1.302, 19.124], [-6.831, 4.774, 19.115], [-4.507, 3.618, 19.121], [-2.194, 2.46, 19.122], [3.605, 8.258, 19.12], [-3.352, 11.736, 19.121], [-1.032, 10.576, 19.122], [1.288, 9.415, 19.122], [2.447, 5.949, 19.127], [-4.508, 9.428, 19.119], [-2.187, 8.261, 19.124], [0.132, 7.105, 19.13], [1.286, 3.63, 19.126], [-5.667, 7.103, 19.126], [-3.348, 5.939, 19.122], [-1.032, 4.785, 19.13], [-0.448, 3.041, 21.137], [-7.41, 6.527, 21.098], [-5.096, 5.36, 21.122], [-2.77, 4.2, 21.116], [-1.612, 0.728, 21.134], [-8.567, 4.204, 21.099], [-6.241, 3.04, 21.124], [-3.929, 1.877, 21.115], [1.873, 7.684, 21.152], [-5.088, 11.16, 21.12], [-2.766, 10.002, 21.13], [-0.448, 8.839, 21.137], [0.708, 5.363, 21.155], [-6.249, 8.843, 21.121], [-3.928, 7.68, 21.122], [-1.608, 6.524, 21.125]]}, "structure_relaxed_in_r2scan": {"lattice_angstrom": [[4.639, 9.278, 0.0], [-9.278, 4.639, 0.0], [-0.988, -1.086, 38.153]], "species": ["V", "V", "V", "V", "V", "V", "V", "V", "V", "V", "V", "V", "V", "V", "V", "V", "Pt", "Pt", "Pt", "Pt", "Pt", "Pt", "Pt", "Pt", "Pt", "Pt", "Pt", "Pt", "Pt", "Pt", "Te", "Te", "Te", "Te", "Cd", "Te", "Cd", "Cd", "Cd", "Cd", "Te", "Te", "Te", "Te", "Te", "Cd", "Cd", "Cd", "Cd", "Cd", "Te", "Te", "Te", "Te", "Te", "Cd", "Cd", "Cd", "Cd", "Cd", "Te", "Te", "Te", "Te", "Te", "Cd", "Cd", "Cd", "Cd", "Cd", "Te", "Te", "Te", "Te", "Te", "Cd", "Cd", "Cd", "Cd", "Cd", "Te", "Te", "Te", "Te", "Te", "Cd", "Cd", "Cd", "Cd", "Cd", "Te", "Te", "Te", "Te", "Te", "Cd", "Cd", "Cd", "Cd", "Te", "Cd", "Te", "Te", "Te", "Te", "Pt", "Pt", "Pt", "Pt", "Pt", "Pt", "Pt", "Pt", "Pt", "Pt", "Pt", "Pt", "Pt", "Pt", "Pt", "Pt", "V", "V", "V", "V", "V", "V", "V", "V", "V", "V", "V", "V", "V", "V", "V", "V", "Pt", "Pt", "Pt", "Pt", "Pt", "Pt", "Pt", "Pt", "Pt", "Pt", "Pt", "Pt", "Pt", "Pt", "Pt", "Pt", "V", "V", "V", "V", "V", "V", "V", "V", "V", "V", "V", "V", "V", "V", "V", "V", "Pt", "Pt", "Pt", "Pt", "Pt", "Pt", "Pt", "Pt", "Pt", "Pt", "Pt", "Pt", "Pt", "Pt", "Pt", "Pt"], "cartesian_positions_angstrom": [[-2.409, 7.028, -15.09], [-2.319, 12.828, -15.064], [4.599, 9.352, -15.058], [-5.851, 5.878, -15.037], [1.114, 2.402, -15.042], [-3.53, 4.678, -15.033], [-0.034, 5.89, -15.022], [-3.509, 10.5, -15.041], [-1.189, 3.543, -15.019], [-4.693, 8.194, -15.06], [3.432, 7.03, -15.044], [2.269, 4.72, -15.031], [-1.197, 9.355, -15.031], [-0.045, 11.678, -15.037], [2.278, 10.509, -15.033], [1.133, 8.166, -15.031], [-2.954, 8.742, -13.199], [-4.033, 12.347, -13.167], [-4.0, 6.387, -13.123], [-5.308, 4.163, -13.11], [-0.533, 1.776, -13.136], [-5.238, 9.966, -13.16], [-6.437, 7.564, -13.129], [0.443, 4.174, -13.111], [-0.706, 7.473, -13.14], [2.884, 8.765, -13.129], [0.544, 9.899, -13.156], [-1.785, 11.083, -13.092], [1.691, 6.458, -13.048], [-2.902, 3.025, -13.051], [-7.521, 5.258, -12.202], [-1.809, 5.272, -12.046], [-6.941, 9.217, -10.943], [-2.156, 1.184, -10.962], [-5.374, 12.049, -10.825], [-2.095, 9.568, -10.818], [0.556, 8.04, -10.762], [-4.799, 3.147, -10.67], [0.121, 4.478, -8.97], [-4.446, 9.078, -9.14], [-0.023, 7.07, -8.148], [-4.649, 11.682, -8.135], [-4.637, 6.499, -8.311], [0.071, 1.922, -8.167], [0.064, 11.311, -8.147], [2.309, 6.963, -6.503], [-2.24, 2.344, -6.585], [-2.522, 6.962, -6.536], [-2.167, 11.642, -6.547], [-6.865, 6.956, -6.59], [2.32, 9.278, -4.92], [-2.32, 4.639, -4.92], [-2.32, 9.278, -4.92], [-6.959, 4.639, -4.92], [-6.959, 9.278, -4.92], [-4.639, 9.278, -3.28], [0.0, 0.0, -3.28], [0.0, 4.639, -3.28], [0.0, 9.278, -3.28], [-4.639, 4.639, -3.28], [-4.639, 11.598, -1.64], [0.0, 2.32, -1.64], [0.0, 6.959, -1.64], [0.0, 11.598, -1.64], [-4.639, 6.959, -1.64], [-2.32, 6.959, 0.0], [-2.32, 11.598, 0.0], [-6.959, 6.959, 0.0], [2.32, 6.959, 0.0], [-2.32, 2.32, 0.0], [-2.32, 9.278, 1.64], [-6.959, 4.639, 1.64], [-6.959, 9.278, 1.64], [2.32, 9.278, 1.64], [-2.32, 4.639, 1.64], [0.0, 4.639, 3.28], [0.0, 9.278, 3.28], [-4.639, 4.639, 3.28], [-4.639, 9.278, 3.28], [0.0, 0.0, 3.28], [0.0, 6.959, 4.92], [0.0, 11.598, 4.92], [-4.639, 6.959, 4.92], [-4.639, 11.598, 4.92], [0.0, 2.32, 4.92], [-6.944, 6.838, 6.516], [2.281, 6.899, 6.52], [-2.338, 2.404, 6.539], [-2.318, 6.959, 6.612], [-2.328, 11.543, 6.608], [-6.516, 4.614, 8.138], [-2.61, 4.634, 8.194], [-1.889, 9.23, 8.203], [2.176, 9.27, 8.187], [-6.81, 9.3, 8.224], [-4.464, 13.736, 8.869], [-0.115, 4.253, 9.227], [-2.766, 8.618, 10.767], [2.8, 5.748, 10.893], [-0.148, 6.801, 10.942], [1.371, 9.574, 10.92], [-0.068, 1.867, 11.002], [-3.61, 11.7, 11.048], [-5.532, 7.188, 11.108], [-4.367, 3.497, 11.158], [-7.439, 6.518, 13.165], [-5.086, 5.381, 13.182], [-1.599, 12.324, 13.19], [-1.584, 0.739, 13.208], [-3.925, 13.458, 13.279], [0.723, 11.133, 13.22], [0.732, 5.38, 13.238], [1.865, 7.706, 13.212], [-2.773, 4.196, 13.255], [-3.897, 7.696, 13.228], [-0.461, 8.831, 13.223], [-6.242, 8.828, 13.234], [-1.596, 6.504, 13.277], [-5.11, 11.156, 13.257], [-2.769, 10.017, 13.256], [-0.461, 3.082, 13.337], [-6.808, 4.796, 15.134], [3.578, 8.262, 15.127], [-1.011, 10.574, 15.118], [-4.522, 3.625, 15.144], [-5.685, 7.08, 15.136], [0.129, 7.103, 15.153], [-3.349, 5.949, 15.134], [1.299, 3.644, 15.146], [1.311, 9.417, 15.154], [-4.514, 9.412, 15.141], [0.153, 1.301, 15.158], [-2.207, 2.472, 15.149], [-2.195, 8.267, 15.16], [2.454, 5.923, 15.167], [-3.352, 11.768, 15.17], [-1.025, 4.802, 15.185], [-0.448, 3.045, 17.148], [-7.408, 6.524, 17.136], [-5.091, 5.364, 17.134], [-2.773, 4.205, 17.149], [-1.608, 0.726, 17.135], [-8.566, 4.204, 17.132], [-6.246, 3.043, 17.123], [-3.928, 1.884, 17.14], [1.872, 7.685, 17.14], [-5.088, 11.163, 17.136], [-2.767, 10.003, 17.139], [-0.447, 8.845, 17.132], [0.712, 5.367, 17.152], [-6.248, 8.841, 17.148], [-3.931, 7.682, 17.14], [-1.609, 6.527, 17.149], [0.125, 1.314, 19.135], [-6.827, 4.78, 19.108], [-4.508, 3.619, 19.127], [-2.189, 2.455, 19.13], [3.604, 8.265, 19.123], [-3.349, 11.738, 19.127], [-1.028, 10.577, 19.137], [1.291, 9.421, 19.134], [2.453, 5.951, 19.135], [-4.507, 9.427, 19.127], [-2.186, 8.267, 19.131], [0.129, 7.104, 19.14], [1.287, 3.63, 19.135], [-5.668, 7.107, 19.144], [-3.347, 5.941, 19.125], [-1.026, 4.788, 19.133], [-0.452, 3.047, 21.148], [-7.411, 6.529, 21.121], [-5.096, 5.358, 21.114], [-2.774, 4.2, 21.109], [-1.606, 0.73, 21.136], [-8.562, 4.209, 21.104], [-6.247, 3.043, 21.118], [-3.928, 1.884, 21.137], [1.874, 7.687, 21.133], [-5.084, 11.169, 21.12], [-2.768, 10.001, 21.128], [-0.449, 8.839, 21.138], [0.708, 5.367, 21.132], [-6.248, 8.848, 21.132], [-3.93, 7.682, 21.116], [-1.612, 6.518, 21.133]]}}, {"contact_face": "(001)", "contact_strains_percent": [-4.2, -4.2], "area_angstrom2": 86.1, "formula": "Cd27Pt48Te32V39", "electron_barrier_eV": 0.83, "hole_barrier_eV": 0.41, "interface_energy_J_per_m2": 1.23, "rough_electron_barriers_at_the_semiconductors_upper_and_lower_faces_from_the_field_in_its_middle_eV": [0.61, 1.05], "k_mesh": [4, 4, 1], "largest_force_eV_per_angstrom": 0.085, "relaxation_settled": true, "thickest_mixed_layer_angstrom": 0.0, "contact_atoms": 87, "contact_atoms_over_3.6_angstrom_from_the_semiconductors": 65, "structure_from_the_learned_potential": {"lattice_angstrom": [[9.278, 0.0, 0.0], [0.0, 9.278, 0.0], [0.862, -4.612, 37.925]], "species": ["V", "V", "V", "V", "V", "V", "V", "V", "V", "V", "V", "V", "V", "Pt", "Pt", "Pt", "Pt", "Pt", "Pt", "Pt", "Pt", "Pt", "Pt", "Pt", "Te", "Te", "Te", "Te", "Cd", "Cd", "Cd", "Te", "Te", "Te", "Te", "Cd", "Cd", "Cd", "Cd", "Te", "Te", "Te", "Te", "Cd", "Cd", "Cd", "Cd", "Te", "Te", "Te", "Te", "Cd", "Cd", "Cd", "Cd", "Te", "Te", "Te", "Te", "Cd", "Cd", "Cd", "Cd", "Te", "Te", "Te", "Te", "Cd", "Cd", "Cd", "Cd", "Te", "Te", "Te", "Te", "Cd", "Cd", "Te", "Cd", "Cd", "Te", "Te", "Te", "Pt", "Pt", "Pt", "Pt", "Pt", "Pt", "Pt", "Pt", "Pt", "Pt", "Pt", "V", "V", "V", "V", "V", "V", "V", "V", "V", "V", "V", "V", "V", "Pt", "Pt", "Pt", "Pt", "Pt", "Pt", "Pt", "Pt", "Pt", "Pt", "Pt", "Pt", "Pt", "V", "V", "V", "V", "V", "V", "V", "V", "V", "V", "V", "V", "V", "Pt", "Pt", "Pt", "Pt", "Pt", "Pt", "Pt", "Pt", "Pt", "Pt", "Pt", "Pt", "Pt"], "cartesian_positions_angstrom": [[4.666, 5.065, -14.842], [3.954, 8.615, -14.74], [5.391, 1.52, -14.746], [6.097, 7.182, -14.748], [6.806, 3.66, -14.752], [3.226, 2.952, -14.74], [2.526, 6.475, -14.738], [1.078, 4.32, -14.732], [8.257, 5.799, -14.72], [0.408, 7.92, -14.663], [8.921, 2.22, -14.668], [7.526, 0.046, -14.669], [1.809, 0.813, -14.666], [3.692, 1.272, -12.844], [5.668, 8.863, -12.819], [4.368, 6.502, -12.794], [2.304, 8.271, -12.765], [0.899, 6.041, -12.757], [4.972, 3.654, -12.78], [7.031, 1.888, -12.78], [8.458, 4.079, -12.743], [0.023, 0.441, -12.73], [7.854, 7.402, -12.716], [1.484, 2.73, -12.702], [6.593, 5.405, -11.484], [2.777, 4.714, -11.476], [7.15, 0.246, -10.696], [2.226, 0.798, -10.681], [0.393, 7.792, -10.505], [9.163, 4.113, -9.969], [4.676, 0.167, -8.874], [4.625, 6.8, -8.308], [0.025, 6.465, -8.157], [4.648, 2.78, -8.173], [9.247, 1.985, -8.169], [6.951, 2.348, -6.576], [6.876, 6.953, -6.594], [2.309, 2.353, -6.599], [2.405, 6.944, -6.574], [6.959, 4.639, -4.92], [6.959, 9.278, -4.92], [2.32, 4.639, -4.92], [2.32, 9.278, -4.92], [0.0, 0.0, -3.28], [0.0, 4.639, -3.28], [4.639, 0.0, -3.28], [4.639, 4.639, -3.28], [0.0, 2.32, -1.64], [0.0, 6.959, -1.64], [4.639, 2.32, -1.64], [4.639, 6.959, -1.64], [2.32, 6.959, 0.0], [2.32, 2.32, 0.0], [6.959, 6.959, 0.0], [6.959, 2.32, 0.0], [2.32, 9.278, 1.64], [2.32, 4.639, 1.64], [6.959, 9.278, 1.64], [6.959, 4.639, 1.64], [4.639, 4.639, 3.28], [4.639, 0.0, 3.28], [9.278, 4.639, 3.28], [9.278, 0.0, 3.28], [4.639, 6.959, 4.92], [4.639, 2.32, 4.92], [9.278, 6.959, 4.92], [9.278, 2.32, 4.92], [6.947, 2.305, 6.634], [6.957, 6.918, 6.617], [2.359, 2.306, 6.534], [2.342, 6.91, 6.491], [6.422, 9.237, 8.159], [2.25, 9.226, 8.146], [6.687, 4.624, 8.264], [2.613, 4.674, 8.217], [9.257, 4.507, 9.099], [8.9, 9.247, 9.216], [0.304, 2.218, 10.88], [2.686, 9.229, 10.894], [3.12, 5.274, 10.953], [0.272, 6.869, 11.043], [5.137, 2.38, 11.881], [5.903, 7.821, 11.967], [2.332, 7.371, 13.122], [1.725, 1.48, 13.176], [4.116, 0.186, 13.183], [7.864, 6.495, 13.211], [6.932, 0.771, 13.233], [3.224, 3.64, 13.216], [0.91, 5.068, 13.208], [4.566, 5.962, 13.22], [6.481, 4.194, 13.241], [9.305, 8.726, 13.235], [8.701, 2.839, 13.261], [0.515, 6.885, 15.094], [1.267, 3.308, 15.117], [1.985, 9.041, 15.119], [2.675, 5.474, 15.117], [8.388, 4.704, 15.138], [9.085, 1.156, 15.151], [4.097, 7.616, 15.151], [7.649, 8.282, 15.175], [3.406, 1.869, 15.186], [4.802, 4.053, 15.198], [6.256, 6.157, 15.206], [6.962, 2.598, 15.216], [5.542, 0.453, 15.293], [5.175, 2.242, 17.197], [6.605, 4.387, 17.177], [4.454, 5.807, 17.168], [5.887, 7.945, 17.192], [7.327, 0.811, 17.204], [8.747, 2.956, 17.168], [0.895, 5.096, 17.141], [8.038, 6.52, 17.175], [0.181, 8.658, 17.137], [1.607, 1.527, 17.143], [3.029, 3.67, 17.165], [2.319, 7.236, 17.128], [3.738, 0.097, 17.198], [6.967, 2.602, 19.188], [8.397, 4.736, 19.184], [6.244, 6.153, 19.187], [7.681, 8.295, 19.179], [9.113, 1.169, 19.182], [1.25, 3.318, 19.189], [2.662, 5.454, 19.179], [0.538, 6.872, 19.182], [1.945, 9.017, 19.177], [3.375, 1.892, 19.181], [4.807, 4.036, 19.187], [4.085, 7.586, 19.183], [5.527, 0.454, 19.183], [5.172, 2.247, 21.167], [6.607, 4.381, 21.211], [4.454, 5.809, 21.212], [5.888, 7.942, 21.165], [7.32, 0.813, 21.171], [8.747, 2.958, 21.205], [0.892, 5.094, 21.234], [8.035, 6.523, 21.204], [0.184, 8.661, 21.207], [1.6, 1.528, 21.212], [3.027, 3.667, 21.219], [2.315, 7.23, 21.202], [3.741, 0.098, 21.172]]}, "structure_relaxed_in_r2scan": {"lattice_angstrom": [[9.278, 0.0, 0.0], [0.0, 9.278, 0.0], [0.864, -4.605, 37.886]], "species": ["V", "V", "V", "V", "V", "V", "V", "V", "V", "V", "V", "V", "V", "Pt", "Pt", "Pt", "Pt", "Pt", "Pt", "Pt", "Pt", "Pt", "Pt", "Pt", "Te", "Te", "Te", "Te", "Cd", "Cd", "Cd", "Te", "Te", "Te", "Te", "Cd", "Cd", "Cd", "Cd", "Te", "Te", "Te", "Te", "Cd", "Cd", "Cd", "Cd", "Te", "Te", "Te", "Te", "Cd", "Cd", "Cd", "Cd", "Te", "Te", "Te", "Te", "Cd", "Cd", "Cd", "Cd", "Te", "Te", "Te", "Te", "Cd", "Cd", "Cd", "Cd", "Te", "Te", "Te", "Te", "Cd", "Cd", "Te", "Cd", "Cd", "Te", "Te", "Te", "Pt", "Pt", "Pt", "Pt", "Pt", "Pt", "Pt", "Pt", "Pt", "Pt", "Pt", "V", "V", "V", "V", "V", "V", "V", "V", "V", "V", "V", "V", "V", "Pt", "Pt", "Pt", "Pt", "Pt", "Pt", "Pt", "Pt", "Pt", "Pt", "Pt", "Pt", "Pt", "V", "V", "V", "V", "V", "V", "V", "V", "V", "V", "V", "V", "V", "Pt", "Pt", "Pt", "Pt", "Pt", "Pt", "Pt", "Pt", "Pt", "Pt", "Pt", "Pt", "Pt"], "cartesian_positions_angstrom": [[4.664, 5.063, -14.834], [3.955, 8.605, -14.736], [5.392, 1.515, -14.746], [6.108, 7.16, -14.743], [6.816, 3.681, -14.73], [3.223, 2.964, -14.74], [2.519, 6.459, -14.717], [1.07, 4.316, -14.698], [8.265, 5.789, -14.688], [0.429, 7.912, -14.676], [8.901, 2.24, -14.679], [7.516, 0.025, -14.693], [1.827, 0.825, -14.685], [3.692, 1.277, -12.896], [5.669, 8.855, -12.881], [4.376, 6.481, -12.782], [2.316, 8.271, -12.782], [0.885, 6.058, -12.741], [4.964, 3.657, -12.764], [7.012, 1.885, -12.831], [8.496, 4.056, -12.722], [0.024, 0.444, -12.836], [7.876, 7.439, -12.747], [1.486, 2.686, -12.728], [6.608, 5.421, -11.508], [2.765, 4.695, -11.498], [7.153, 0.248, -10.698], [2.232, 0.793, -10.681], [0.392, 7.78, -10.513], [9.148, 4.087, -9.932], [4.673, 0.145, -8.886], [4.616, 6.771, -8.319], [0.022, 6.463, -8.143], [4.656, 2.769, -8.194], [9.246, 1.968, -8.126], [6.933, 2.349, -6.557], [6.862, 6.958, -6.592], [2.331, 2.353, -6.595], [2.408, 6.949, -6.56], [6.959, 4.639, -4.92], [6.959, 9.278, -4.92], [2.32, 4.639, -4.92], [2.32, 9.278, -4.92], [0.0, 0.0, -3.28], [0.0, 4.639, -3.28], [4.639, 0.0, -3.28], [4.639, 4.639, -3.28], [0.0, 2.32, -1.64], [0.0, 6.959, -1.64], [4.639, 2.32, -1.64], [4.639, 6.959, -1.64], [2.32, 6.959, 0.0], [2.32, 2.32, 0.0], [6.959, 6.959, 0.0], [6.959, 2.32, 0.0], [2.32, 9.278, 1.64], [2.32, 4.639, 1.64], [6.959, 9.278, 1.64], [6.959, 4.639, 1.64], [4.639, 4.639, 3.28], [4.639, 0.0, 3.28], [9.278, 4.639, 3.28], [9.278, 0.0, 3.28], [4.639, 6.959, 4.92], [4.639, 2.32, 4.92], [9.278, 6.959, 4.92], [9.278, 2.32, 4.92], [6.945, 2.308, 6.634], [6.952, 6.912, 6.617], [2.34, 2.304, 6.513], [2.332, 6.916, 6.483], [6.438, 9.236, 8.179], [2.279, 9.233, 8.146], [6.694, 4.621, 8.292], [2.635, 4.664, 8.176], [9.285, 4.543, 9.07], [8.93, 9.261, 9.197], [0.346, 2.242, 10.897], [2.69, 9.237, 10.915], [3.117, 5.22, 10.936], [0.31, 6.868, 11.065], [5.101, 2.397, 11.902], [5.926, 7.809, 11.986], [2.311, 7.371, 13.191], [1.712, 1.475, 13.242], [4.108, 0.177, 13.207], [7.908, 6.492, 13.252], [6.928, 0.744, 13.242], [3.174, 3.662, 13.235], [0.894, 5.082, 13.296], [4.54, 5.947, 13.216], [6.488, 4.218, 13.238], [9.313, 8.725, 13.317], [8.691, 2.828, 13.322], [0.506, 6.902, 15.148], [1.284, 3.299, 15.139], [2.008, 9.043, 15.149], [2.69, 5.495, 15.144], [8.376, 4.683, 15.164], [9.081, 1.156, 15.185], [4.108, 7.616, 15.147], [7.631, 8.276, 15.189], [3.426, 1.87, 15.169], [4.806, 4.059, 15.177], [6.246, 6.158, 15.18], [6.943, 2.612, 15.212], [5.551, 0.458, 15.308], [5.172, 2.246, 17.207], [6.599, 4.384, 17.165], [4.458, 5.815, 17.156], [5.89, 7.945, 17.201], [7.32, 0.817, 17.22], [8.747, 2.958, 17.16], [0.895, 5.097, 17.126], [8.031, 6.52, 17.171], [0.177, 8.662, 17.133], [1.614, 1.528, 17.128], [3.036, 3.674, 17.147], [2.319, 7.24, 17.134], [3.748, 0.097, 17.206], [6.976, 2.621, 19.176], [8.406, 4.738, 19.176], [6.249, 6.145, 19.185], [7.699, 8.291, 19.165], [9.131, 1.179, 19.162], [1.249, 3.323, 19.178], [2.664, 5.451, 19.171], [0.547, 6.872, 19.172], [1.938, 9.016, 19.159], [3.361, 1.903, 19.17], [4.806, 4.049, 19.182], [4.077, 7.575, 19.17], [5.528, 0.457, 19.173], [5.17, 2.24, 21.134], [6.606, 4.377, 21.192], [4.458, 5.816, 21.191], [5.894, 7.953, 21.133], [7.322, 0.818, 21.133], [8.752, 2.953, 21.199], [0.894, 5.096, 21.221], [8.034, 6.524, 21.183], [0.178, 8.668, 21.184], [1.609, 1.527, 21.198], [3.032, 3.671, 21.2], [2.313, 7.239, 21.191], [3.741, 0.097, 21.14]]}}], "notes_on_the_results": {"notes": ["in cells 1 and 2 the two interfaces together are rich in the semiconductor's anions, as the search could choose among a face's endings and add atoms; a real contact with fewer to draw on could have another barrier", "the search could add or remove atoms at the chemical potentials given, as if from a reservoir, and the interface energy includes what that gained; had the two crystals been their only source, with pure elements left over, the same cells would give 2.06 J/m², or less if those elements reacted in turn", "the calculated gap is 0.2 to 0.4 eV narrower than the measured one"]}, "run_times": ["structure search with the learned potential PET-MAD, 2 runs (146 to 185 atoms): 510 to 1,271 s each on 16 vCPUs (AMD EPYC, Intel Xeon).", "r²SCAN relaxation in our DFT code (185 atoms): 187 s on 60 vCPUs (AMD EPYC).", "r²SCAN single point in our DFT code (185 atoms): 1,194 s on 60 vCPUs (AMD EPYC).", "r²SCAN relaxation in our DFT code (146 atoms): 217 s on 16 vCPUs (AMD EPYC).", "r²SCAN single point in our DFT code (146 atoms): 355 s on 60 vCPUs (Intel Xeon)."]}